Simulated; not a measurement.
{"formula": "SiC", "space_group": "R3m", "property": "doping limits", "method": {"name": "r²SCAN supercells of the charged native defects, at one k-point, corrected for their size, and set against HSE06's band edges", "program": "VASP 6.6.1, with our DFT code for the band edges and the permittivity, and pydefect 0.10.1 for the correction", "known_error": "Where two crystals' limits differed by 0.75 eV or more, the one with the lower value had reached the higher measured carrier density in 26 of 26 p-type pairs, mostly against three oxides, and 36 of 47 n-type ones, and in wide gaps the limits can be too hopeful by 0.7 eV or more."}, "notes": ["A limit is the Fermi level at which the first of these native defects costs nothing, and says nothing of whether a dopant dissolves or is shallow.", "The remaining notes are on the crystal's structure and ground state.", "The gap in r²SCAN is typically 20 to 30% too narrow, by our tests."], "caution": "The crystal's structure or ground state is in some doubt; see the notes after the results.", "values": {"host_band_gap_eV": 2.85, "p_type_limit_above_valence_band_eV": -0.66, "n_type_limit_below_conduction_band_eV": -1.64, "growth_for_these_limits": "the best for each doping"}, "structure": {"cell": {"a": 3.078, "c": 37.775}, "sites": [["Si", "3a", 0, 0, 0], ["Si", "3a", 0, 0, 0.1334], ["Si", "3a", 0, 0, 0.2668], ["Si", "3a", 0, 0, 0.5334], ["Si", "3a", 0, 0, 0.7334], ["C", "3a", 0, 0, 0.05], ["C", "3a", 0, 0, 0.1833], ["C", "3a", 0, 0, 0.3167], ["C", "3a", 0, 0, 0.5835], ["C", "3a", 0, 0, 0.7835]], "relaxed_in": "r²SCAN", "starting_structure": "a calculated one from the Materials Project"}, "ground_state": {"method": "r²SCAN", "program": "our DFT code", "energy_above_hull_meV_per_atom": 0, "magnetic_order": "none"}, "notes_on_the_results": {"notes": ["The limits are from vacancies of Si and C; interstitial Si and C. Of the sites of Si and C, only three each were calculated. Net charges are in brackets, with any spin. With its electrons paired, each is taken at its usual charges, or, if it has none, at growing charges of both signs, up to one that is too great for it, and beyond 4 only as far as its ions' full charges lead. Unpaired electrons are tried where one of those states has a level for them. A listed state needn't be the defect's stable one anywhere in the gap, and at a high charge may include carriers that the host traps beside it. The supercell has 120 atoms, and its images lie 10.7 Å apart. There, at one mean-value k-point, away from Γ, VASP relaxed 49 defect structures with PBEsol, and then, with r²SCAN, each defect's best at each charge that it held. A relaxation stops, often at its first step in the second functional, once it is predicted to gain under 4 meV more in the first or 8 meV in the second, and that gain is counted. One that runs out of steps may have up to 50 meV left. The size correction (after Kumagai and Oba) uses a static permittivity of 9.8 to 10.3 by axis.", "Aligned by the mean electrostatic potential, HSE06's valence-band top lies 0.49 eV below r²SCAN's, and its conduction-band bottom 0.03 eV above r²SCAN's, whose gap is 2.34 eV with the supercell's settings. The chemical potentials are bounded by the crystal's competing phases, calculated in our DFT code with r²SCAN at 0 K. Any lower form of its own formula is ignored.", "p-type limit: −0.66 eV, counted from the valence-band top into the gap, and so inside the band. Only with the Fermi level there would the C vacancy (2+) cost nothing. This is in the growth that favours p-type doping most, with chemical potentials, counted from the elements at 0 K, of −0.60 eV for Si and 0.00 eV for C, in equilibrium with elemental C.", "In that growth, with the Fermi level at the valence-band top, the formation energies, in the order in which the donors would pin it, are 1.32 eV for the C vacancy (2+), 3.13 eV for interstitial Si (4+), 5.33 eV for interstitial C (4+), 4.76 eV for interstitial Si (3+, spin 1/2), 5.24 eV for interstitial C (3+, spin 1/2), 3.87 eV for interstitial C (2+), 2.98 eV for the C vacancy (+, spin 1/2) and 4.82 eV for interstitial C (+, spin 1/2). Where a defect costs more at a greater charge, by these energies it never takes that charge with the Fermi level in the gap. Around the C vacancy (2+), its 4 nearest Si (at first 1.89 Å away) move about 0.15 Å outwards.", "n-type limit: −1.64 eV, counted from the conduction-band bottom into the gap, and so inside the band. Only with the Fermi level there would the Si vacancy (4−) cost nothing. This is in the growth that favours n-type doping most, with chemical potentials, counted from the elements at 0 K, of 0.00 eV for Si and −0.60 eV for C, in equilibrium with elemental Si.", "In that growth, with the Fermi level at the conduction-band bottom, the formation energies, in the order in which the acceptors would pin it, are 6.58 eV for the Si vacancy (4−), 6.01 eV for the Si vacancy (3−, spin 1/2), 4.25 eV for the C vacancy (2−), 7.14 eV for interstitial C (2−), 4.23 eV for the C vacancy (−, spin 1/2) and 6.97 eV for interstitial C (−, spin 1/2). Where a defect costs more at a greater charge, by these energies it never takes that charge with the Fermi level in the gap. Around the Si vacancy (4−), its 4 nearest C (at first 1.89 Å away) move about 0.2 Å outwards.", "HSE06 often falls short in a gap this wide. DD-RSH-CAM, a hybrid whose exact exchange follows the crystal's screening in r²SCAN, puts the band edges 3.1 eV apart, by our DFT code and without spin–orbit coupling. With its edges in place of HSE06's, the same defects would give a p-type limit of −0.60 eV and an n-type limit of −1.48 eV. In our tests on four oxides and nitrides, published n-type limits lay within about 0.2 eV of DD-RSH-CAM's, and three p-type ones between the two hybrids'.", "The C vacancy (4+) and the C vacancy (3+) are left out, since each doesn't hold that charge here, and takes electrons from the valence band or from distant atoms. The C vacancy (4−), the C vacancy (3−), interstitial C (4−) and interstitial C (3−) are left out, since each doesn't hold that charge here, and gives electrons to the conduction band or to distant atoms. Whether a defect holds a charge was tested only in PBEsol or r²SCAN, so a state that is left out might be held with the Fermi level between r²SCAN's band edge and HSE06's. The p-type limit lies beyond r²SCAN's own band edge, so such a state could pin the Fermi level sooner. A hole or an electron in a wide orbital that is made of a band's own states is taken to move with that band's edge from r²SCAN to HSE06. The formation energies above include that change, which is 0.03 eV for interstitial Si (3+, spin 1/2). Far inside a band, a charge state that wasn't calculated can form first. So may one that the defect doesn't hold at the band's edge. Such a limit can therefore be too hopeful, by up to about 1 eV.", "The remaining notes are on the crystal's structure and ground state.", "Another structure of this formula is level with the crystal within the error of its estimate. The estimate rests on a stored DFT result in VASP's r²SCAN, shifted by a fit to the scale of our DFT code's r²SCAN. Only the shift depends on a structure that a learned potential relaxed."]}, "run_times": {"this_property": ["Our DFT code, r²SCAN single point (10 atoms, 121 k-points): 5 s on 4 vCPUs (AMD EPYC).", "Our DFT code, HSE06 single point with band energies (10 atoms, 121 k-points, bands at 2 k-points): 2.6 min on 16 vCPUs (AMD EPYC).", "Our DFT code, r²SCAN single point with band energies (10 atoms, 200 k-points, bands at 4 k-points): 7 s on 4 vCPUs (AMD EPYC).", "Our DFT code, r²SCAN DFPT Γ-point phonons, permittivity and Born charges with their ground state (10 atoms, 121 k-points, 256-point k-mesh for the density and further k-points of its own for the field's response): 18 s on 16 vCPUs (AMD EPYC).", "pydefect, finite-size charge corrections, 63 runs: 2 to 3 s each on 4 vCPUs, summing to 2.2 min.", "Our DFT code, r²SCAN DFPT permittivity and Born charges with their ground state (10 atoms, 121 k-points, 256-point k-mesh for the density and further k-points of its own for the field's response): 13 s on 16 vCPUs (AMD EPYC).", "Our DFT code, RPA@r²SCAN dielectric matrix at one q-point with its ground state (10 atoms, 16 k-points, 927 empty bands, 150 eV screening cutoff): 15 s on 16 vCPUs (AMD EPYC).", "Our DFT code, DD-RSH-CAM single point (10 atoms, 121 k-points): 3.4 min on 16 vCPUs (AMD EPYC).", "Our DFT code, DD-RSH-CAM's screened stand-in single point with band energies (10 atoms, 121 k-points, bands at 2 k-points): 3.7 min on 16 vCPUs (AMD EPYC).", "Its runs, timed or not, include those on the perfect crystal, and any on an element, but not those behind its hull of competing phases."]}}